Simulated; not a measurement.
{"formula": "Mg2Hg2RuO6", "space_group": "C2/m", "property": "refractive index and optical absorption", "method": {"name": "r²SCAN by independent particles, moved to HSE06's gap, without excitons, local fields, phonons or spin–orbit coupling", "program": "dft", "known_error": "We have no test on magnets, and in our tests on 54 other crystals with direct gaps over 1.2 eV, it missed the refractive index measured below the gap by 3% on average."}, "notes": ["Spin–orbit coupling, which is left out, may change the gap and this spectrum.", "The onsets share the error of HSE06's gap. In our one test on a magnet of a 4d or 5d metal HSE06's gap was about 2 eV wider than the measured one, and in 44 magnetic insulators of 3d metals it missed by 0.7 eV on average.", "The remaining notes are on the crystal's structure and ground state.", "The magnetic orders were compared without spin–orbit coupling, which is strong on Ru, and can change which is lowest.", "r²SCAN can choose the wrong magnetic order, or give one to a crystal that really has none."], "caution": "Some of these results are doubtful; see the notes after them.", "structure": {"cell": {"a": 5.327, "b": 9.326, "c": 6.071, "beta": 97.95}, "sites": [["Mg", "4g", 0, 0.341, 0], ["Hg", "4h", 0, 0.1634, 0.5], ["Ru", "2a", 0, 0, 0], ["O", "4i", 0.3328, 0, 0.1652], ["O", "8j", 0.1294, 0.1667, 0.8252]], "relaxed_in": "r²SCAN", "starting_structure": "a calculated one from the Alexandria database"}, "values": {"refractive_index_at_long_wavelengths": 2.24, "electronic_permittivity": 5.01, "refractive_index_at_589_nm": 2.39, "refractive_index_at_589_nm_by_polarisation": {"along b": 2.17, "at 10° from a": 2.27, "at 18° from c": 2.69}, "birefringence_at_long_wavelengths": 0.398, "birefringence_at_589_nm": 0.527, "abbe_number": null, "onset_of_direct_absorption_at_1_per_μm_eV": 2.67, "onset_above_band_gap_eV": 0.39, "onset_of_direct_absorption_at_10_per_μm_eV": 2.75, "direct_absorption_at_589_nm_per_μm": 0, "efficiency_of_an_ideal_solar_cell_0.5_μm_thick_by_direct_absorption_percent": 9.5}, "ground_state": {"method": "r²SCAN", "program": "dft", "energy_above_hull_meV_per_atom": 44, "magnetic_order": "antiferromagnetic"}, "notes_on_the_results": {"notes": ["Every transition is moved up by 1.43 eV, which makes the least direct gap 2.35 eV, as in HSE06. The band gap in HSE06 is 2.28 eV, and without phonons nothing is absorbed between the two.", "The transition across r²SCAN's least direct gap is forbidden or nearly so: its Kane energy 2|p|²/m is under 0.01 eV. No transition at that point up to 3.0 eV higher has a mean Kane energy of 1 eV.", "Direct absorption that is under 1 per μm, but can still matter in a thick piece, begins at the least direct gap of 2.35 eV.", "Some polarisation reaches 1 per μm at 2.59 eV, and at 2.95 eV all of them do, a spread of 0.36 eV. The first polarisation lies at 12° from c and the last at 22° from a, 80° apart.", "Up to 9 eV, the mean ε₂, smoothed by 0.1 eV, has peaks of 1.7 at 2.8 eV, 2.5 at 3.8 eV, 5.8 at 4.7 eV and 7.0 at 8.0 eV.", "The mean index rises by 0.2072 from 656 to 486 nm, for an Abbe number of 6.7, which doesn't count, since the crystal absorbs at or near those wavelengths.", "Sunlight (AM1.5G) offers 9.3 mA/cm² above the band gap of 2.28 eV, of which a film 500 nm thick on a mirror, with no reflection at its front, absorbs 5.3 by direct transitions. With only the radiative loss of a perfect absorber with that gap, a film's efficiency would be 9.5%. That is as uncertain as the absorption near the edge.", "The shift exceeds the gap that it corrects, so the strength of the absorption near the edge is uncertain. Where that absorption is strong, the index is uncertain too, even at long wavelengths. In a magnet one shift for all transitions is crude, and those within an ion's own shell, which colour many such crystals, are missing. If p, d or f levels of Hg form a band edge, spin–orbit coupling mixes them, which can brighten a weak or forbidden transition, though not one that parity forbids, and can shrink the spread between polarisations.", "The remaining notes are on the crystal's structure and ground state.", "Without a U, the gap in r²SCAN of a compound with moments on an open d shell can be several times too narrow."]}, "run_times": {"this_property": ["HSE06 single point with band energies (22 atoms, 24 k-points, bands at 5 k-points, spin-polarised): 75 s on 16 vCPUs (Intel Xeon).", "r²SCAN single point with independent-particle optics (22 atoms, 144 k-points, 187 bands, k·p interpolation between the k-points, spin-polarised): 2.0 min on 16 vCPUs (Intel Xeon).", "r²SCAN single point with independent-particle optics (22 atoms, 144 k-points, 1 k-point for the optics, 39 empty bands, spin-polarised): 87 s on 16 vCPUs (Intel Xeon).", "Together these used 75 vCPU-minutes."]}}